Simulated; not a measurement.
{"formula": "SnSe2", "space_group": "Fd-3m", "property": "electronic permittivity and Born charges", "method": {"name": "HSE06 perturbation theory, with the ions held, on the structure from r²SCAN+rVV10", "program": "dft", "known_error": "In our tests of HSE06 on 19 crystals without moments, the electronic permittivity was typically 2% from the measured one, and at worst 35% too low."}, "notes": ["The indices and the reflectance, at normal incidence, hold well below the gap and above the vibrations, and the polarisability is by Clausius and Mossotti's relation.", "Tensors have x along a and y in the plane of a and b, and a Born tensor is that of the atom at its site's listed position, with a row for each direction of the field.", "The structure's stability wasn't tested in HSE06.", "The values leave out spin–orbit coupling."], "caution": "Some of these results are doubtful; see the notes after them.", "values": {"electronic_permittivity": 8.12, "refractive_index": 2.85, "principal_refractive_indices": [2.849, 2.849, 2.849], "birefringence": 0.0, "reflectance_below_the_gap": 0.231, "electronic_polarisability_Å3_per_formula_unit": 13.4, "electronic_permittivity_tensor": [[8.12, 0, 0], [0, 8.12, 0], [0, 0, 8.12]], "born_charges_e": [{"site": "Sn", "mean": 3.96, "tensor": [[3.96, 1.18, 1.18], [1.18, 3.96, 1.18], [1.18, 1.18, 3.96]]}, {"site": "Se", "mean": -1.98, "tensor": [[-1.98, 0.37, 0.37], [0.37, -1.98, 0.37], [0.37, 0.37, -1.98]]}]}, "measured": ["Measured on SnSe2 (P-3m1): electronic permittivity 10.7 (in the basal plane, infrared reflectivity).", "Measured on SnSe2 (P-3m1): electronic permittivity 9.4 (along c).", "Measured on SnSe2 (P-3m1): refractive index 3.26 (in the basal plane).", "Measured on SnSe2 (P-3m1): refractive index 2.88 (along c).", "Measured on SnSe2 (CdI2 type, P-3m1): size of the birefringence 0.38 (single crystal, at 1000 nm)."], "structure": {"origin_choice": 2, "cell": {"a": 10.843}, "sites": [["Sn", "16c", 0, 0, 0], ["Se", "32e", 0.2501, 0.2501, 0.2501]], "relaxed_in": "r²SCAN+rVV10", "starting_structure": "a guess, made by putting other elements into another crystal's structure, and relaxing or resizing it with learned potentials"}, "ground_state": {"method": "r²SCAN+rVV10", "program": "dft", "energy_above_hull_meV_per_atom": 6, "magnetic_order": "none"}, "notes_on_the_results": {"notes": ["The DFT code puts the error of ε∞ from its k-points at 0.2, or 2.5% of its mean, which is within the 5% that we allow.", "Where the gap without exact exchange is narrow or closed, as it is here, HSE06's electronic permittivity can be far off.", "The remaining notes are on the crystal's structure and ground state.", "The crystal lies 6 meV per atom above another structure of this formula, a measured one (COD 1548807) in space group P-3m1.", "At its size, the gap in r²SCAN+rVV10 is typically 20 to 40% too narrow, by our tests, and can be under half the real one."]}, "run_times": {"this_property": ["HSE06 single point (12 atoms, 3×3×3 k-mesh): 16 s on 16 vCPUs (AMD EPYC).", "HSE06 DFPT permittivity and Born charges with their ground state (12 atoms, 3×3×3 k-mesh, 6×6×6 k-mesh for the field's response in a reduced basis, 2×2×2 k-mesh for the exact exchange in that response): 7.8 min on 32 vCPUs (AMD EPYC).", "Together these used 4.2 vCPU-hours."]}}